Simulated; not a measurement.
{"formula": "HgZnS2", "space_group": "P-4m2", "property": "point defect", "of": {"defect": "Hg on Zn's site"}, "method": {"name": "HSE06 supercell at one k-point, with the atoms held where r²SCAN left them after a search in PBEsol, and corrected for its size", "program": "VASP 6.6.1, with our DFT code for the band gap and the permittivities, and pydefect 0.10.1 for the correction"}, "notes": ["Charges from +2 to −2 were calculated, in a supercell of 48 atoms whose images lie 10.6 Å apart. There, at one mean-value k-point, away from Γ, VASP relaxed 16 defect structures with PBEsol, and then, with r²SCAN, the best at each charge that the defect held. A relaxation stops, often at its first step in the second functional, once it is predicted to gain under 4 meV more in the first or 8 meV in the second, and that gain is counted. One that runs out of steps may have up to 50 meV left. The size correction (after Kumagai and Oba) uses a static permittivity of 11.9 to 17.4 by axis.", "An electron that might trap itself beside it wasn't sought. Only the nearest neighbours are listed, so longer bonds may be left out."], "caution": "The crystal's structure or ground state is in some doubt; see the notes after the results.", "values": {"host_band_gap_eV": 1.54, "stable_charges": [0], "transition_levels": []}, "structure": {"cell": {"a": 3.963, "c": 5.744}, "sites": [["Hg", "1a", 0, 0, 0], ["Zn", "1c", 0.5, 0.5, 0.5], ["S", "2g", 0, 0.5, 0.28]], "relaxed_in": "r²SCAN", "starting_structure": "a calculated one from the Open Quantum Materials Database"}, "ground_state": {"method": "r²SCAN", "program": "our DFT code", "energy_above_hull_meV_per_atom": 34, "magnetic_order": "none"}, "notes_on_the_results": {"notes": ["VASP then ran HSE06 on three of the defect's structures and on the perfect cell, with the atoms held. Those are the states that were stable in r²SCAN or might become so, and the hybrid hasn't tested any other charge. The valence-band top is the perfect cell's highest level, moved by r²SCAN's step from its k-point to the true top, and the gap of 1.5 eV is HSE06's by our DFT code. These values leave out spin–orbit coupling, which narrows the ground state's gap by 0.02 eV.", "The defect is neutral at every Fermi level, with no level found in the gap. No positive state was found to be stable in the gap (though the crossing (+1/0) lies only 0.23 eV inside the valence band). No negative state was found to be stable in the gap.", "Counting from the valence-band top, the study from r²SCAN's energies, in the same gap, has no level in the gap.", "At a charge of 0, it has 4 S at 2.54 Å, where Zn had 4 S at 2.35 Å.", "The remaining notes are on the crystal's structure and ground state.", "Learned potentials relaxed some other structures of this formula and put them higher, and DFT didn't calculate them, so one may still be lower.", "Without spin–orbit coupling, a narrow gap in r²SCAN of a compound of Sb, Te, Hg or Tl can be too wide as well as too narrow."], "on_the_method": {"known_error": "This sort of defect wasn't checked systematically, but donors' levels deeper than 0.1 eV were 0.3 eV from measured ones on average, and anion vacancies' 0.5 eV."}}, "run_times": {"this_property": ["Our DFT code, r²SCAN single point (4 atoms, 96 k-points): 6 s on 4 vCPUs (AMD EPYC).", "Our DFT code, HSE06 single point with band energies (4 atoms, 245 k-points, bands at 2 k-points): 23 s on 16 vCPUs (AMD EPYC).", "Our DFT code, r²SCAN single point with band energies (4 atoms, 216 k-points, bands at 4 k-points): 6 s on 4 vCPUs (AMD EPYC).", "Our DFT code, r²SCAN DFPT Γ-point phonons, permittivity and Born charges with their ground state (4 atoms, 256 k-points, 864-point k-mesh for the density and further k-points of its own for the field's response): 69 s on 4 vCPUs (AMD EPYC).", "pydefect, finite-size charge corrections, 17 runs: 2 to 3 s each on 4 vCPUs, summing to 35 s.", "Its runs, timed or not, include those on the perfect crystal, and the semilocal search for the defect's structures."]}}